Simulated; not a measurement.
{"formula": "Ca3LaPd8", "space_group": "R3m", "property": "electric field gradients and quadrupole couplings", "method": {"name": "r²SCAN", "program": "our DFT code", "known_error": "In our tests on 74 crystals, 83 quadrupole couplings of various elements lay typically 10% from the measured ones, and within 25% four times in five, though small ones can be far off."}, "notes": ["The gradients are for atoms at rest. Vzz is the tensor's principal value of largest size. A coupling is the size of eQVzz/h, for the isotope's tabulated quadrupole moment Q (Stone, IAEA, INDC(NDS)-0833, 2021). A site's number counts its element's sites in the structure's order."], "caution": "Some of these results are doubtful; see the notes after them.", "structure": {"cell": {"a": 5.45, "c": 26.789}, "sites": [["Ca", "3a", 0, 0, 0], ["Ca", "3a", 0, 0, 0.1224], ["Ca", "3a", 0, 0, 0.4927], ["La", "3a", 0, 0, 0.62], ["Pd", "3a", 0, 0, 0.3088], ["Pd", "3a", 0, 0, 0.8084], ["Pd", "9b", 0.1662, 0.8338, 0.8917], ["Pd", "9b", 0.1667, 0.8333, 0.392]], "relaxed_in": "r²SCAN", "starting_structure": "a calculated one from the Alexandria database"}, "values": {"sites": {"Ca1": {"Vzz_1e21_V_per_m2": 0.13, "asymmetry": 0.0, "isotope": "43Ca", "quadrupole_coupling_size_MHz": 0.132, "highest_NQR_line_MHz": 0.028}, "Ca2": {"Vzz_1e21_V_per_m2": -0.13, "asymmetry": 0.0, "isotope": "43Ca", "quadrupole_coupling_size_MHz": 0.133, "highest_NQR_line_MHz": 0.028}, "Ca3": {"Vzz_1e21_V_per_m2": 0.14, "asymmetry": 0.0, "isotope": "43Ca", "quadrupole_coupling_size_MHz": 0.137, "highest_NQR_line_MHz": 0.029}, "La": {"Vzz_1e21_V_per_m2": 0.66, "asymmetry": 0.0, "Vzz_axis": "along c (towards a neighbouring Ca)", "isotope": "139La", "quadrupole_coupling_size_MHz": 3.27, "highest_NQR_line_MHz": 0.701}, "Pd1": {"Vzz_1e21_V_per_m2": -13.3, "asymmetry": 0.0, "isotope": "105Pd", "quadrupole_coupling_size_MHz": 212, "highest_NQR_line_MHz": 63.7}, "Pd2": {"Vzz_1e21_V_per_m2": -9.96, "asymmetry": 0.0, "isotope": "105Pd", "quadrupole_coupling_size_MHz": 159, "highest_NQR_line_MHz": 47.7}, "Pd3": {"Vzz_1e21_V_per_m2": -11.9, "asymmetry": 0.31, "isotope": "105Pd", "quadrupole_coupling_size_MHz": 190, "highest_NQR_line_MHz": 56.0}, "Pd4": {"Vzz_1e21_V_per_m2": -11.4, "asymmetry": 0.25, "isotope": "105Pd", "quadrupole_coupling_size_MHz": 182, "highest_NQR_line_MHz": 53.8}}}, "ground_state": {"method": "r²SCAN", "program": "our DFT code", "energy_above_hull_meV_per_atom": 4, "magnetic_order": "none"}, "repeats": [{"of": "a calculation of field gradients", "report": ["Electric field gradients at La, by VASP in r²SCAN, for the crystal at rest. Vzz is the tensor's principal value of largest size, in 10²¹ V/m², and η its asymmetry. C_Q is the size of eQVzz/h, for ¹³⁹La, which has spin 7/2 and Q = +206 mb. Every atom is held where it was in our DFT code's calculation of the field gradients.", "La: Vzz = +0.63 along c (towards a neighbouring Ca) and η = 0, so ¹³⁹La has C_Q = 3.16 MHz and its highest NQR line at 0.677 MHz. A coarser mesh of k-points changes it by 10%.", "Vzz at other sites: Ca1 +0.13, Ca2 −0.13, Ca3 +0.14, Pd1 −13.3, Pd2 −10.0, Pd3 −11.9, Pd4 −11.4.", "In our tests in r²SCAN, gradients of under 10²¹ V/m² differed between the two codes by 0.09 × 10²¹ or more at one site in ten.", "The number of sites follows from the structure, which the repeat holds, so it isn't checked."]}], "notes_on_the_results": {"notes": ["At La, a coarser mesh of k-points changes the gradient by 9%.", "The gradient at Pd1, Pd2, Pd3 and Pd4 is what is left of large parts that cancel. In our repeats of gradients over 0.3 × 10²¹ V/m² that passed our other checks, our DFT code's and VASP's sizes differed by over a quarter at 3 of 36 sites of Pd and 12 of 55 of Pt.", "At Ca1, Ca2, Ca3, Pd1, Pd2, Pd3 and Pd4, a coarser mesh of k-points may change the gradient by up to a quarter, or by 0.04 × 10²¹ V/m² where it is small."]}, "run_times": {"this_property": ["Our DFT code, r²SCAN single point with electric field gradients (12 atoms, 864 k-points): 27 s on 16 vCPUs (AMD EPYC).", "Our DFT code, r²SCAN single point with electric field gradients (12 atoms, 500 k-points): 54 s on 4 vCPUs (AMD EPYC).", "Together these used 11 vCPU-minutes."]}}